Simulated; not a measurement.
{"formula": "LaPd4As3", "space_group": "P4/mmm", "property": "orbital make-up of the electronic states", "method": {"name": "r²SCAN, with Löwdin's projections of the states", "program": "our DFT code", "known_error": "In our tests on 61 crystals, our DFT code and VASP agreed within 0.05 eV on a centre and 1 point on a share nine times in ten, but another choice of orbitals often changes a share by 10 to 60% of itself, and typically moves a centre by 0.1 eV, or by 0.3 for an early metal's d and 0.7 for a metal's p."}, "notes": ["Our DFT code projects the states on free atoms' orbitals, made orthogonal by Löwdin's method, and our own script averages over energy, so counts and shares are approximate.", "A shell's centre is the mean energy of the middle 80% of its filled states, over all its element's atoms, and its marks are the means around their 10% and 90% points. Its count includes its share of the bonds, so a formally empty shell has one too.", "Energies are from the Fermi level, and states are counted down to −12 eV, or −17 for La 5d, As 4s and As 4p. A shell may have gaps between its marks, so its centre is a mean and needn't be a level. Weight in a distant band can pull a mark far out, and the centre too.", "Densities of states are of both spins, and are converged to about 5%, except beside narrow peaks and in dips. Those at the Fermi level are averaged over about 0.1 eV, so beside a steep edge they take in its tail.", "The rest of the states lies in shells that aren't named, such as most elements' outer s, or in no orbital, as between the atoms. Most metals' empty p shells aren't projected on, so their neighbours' counts and shares take in part of that weight.", "The d shell of La is wide enough to take in part of the neighbours' states, so its weight in the filled states and at the Fermi level can be too high.", "The f shell of La is empty in the free atom, so its count is mixed in from other states, and its weight in the filled states and at the Fermi level depends much on the projection."], "values": {"filled_shells": {"La 5d": {"electrons_per_atom": 2.1, "centre_eV": -2.9, "lower_mark_eV": null, "upper_mark_eV": -0.3}, "La 4f": {"electrons_per_atom": 0.2, "centre_eV": -2.15, "lower_mark_eV": -5.3, "upper_mark_eV": -0.2}, "Pd 4d": {"electrons_per_atom": 9.2, "centre_eV": -3.25, "lower_mark_eV": -5.2, "upper_mark_eV": -1.4}, "As 4s": {"electrons_per_atom": 1.6, "centre_eV": -11.85, "lower_mark_eV": -13.0, "upper_mark_eV": -5.5}, "As 4p": {"electrons_per_atom": 3.5, "centre_eV": -4.33, "lower_mark_eV": -6.2, "upper_mark_eV": -0.8}}, "states_at_the_fermi_level_per_eV_per_atom": 0.47, "mean_states_per_eV_per_atom_in_ranges_from_the_fermi_level": {"−1.5 to 0 eV": 0.59, "−0.3 to 0 eV": 0.52, "0 to 0.3 eV": 0.46, "0 to 1.5 eV": 0.4}, "shares_at_the_fermi_level_percent": {"Pd 4d": 40, "As 4p": 32, "La 5d": 14, "As 4s": 4, "La 4f": 2, "the rest": 7}, "states_at_the_fermi_level_per_eV_per_atom_of_its_element": {"La 5d": 0.52, "La 4f": 0.09, "Pd 4d": 0.38, "As 4s": 0.054, "As 4p": 0.41}}, "structure": {"cell": {"a": 4.271, "c": 8.146}, "sites": [["La", "1a", 0, 0, 0], ["Pd", "4i", 0, 0.5, 0.3245], ["As", "1b", 0, 0, 0.5], ["As", "2h", 0.5, 0.5, 0.1552]], "relaxed_in": "r²SCAN", "starting_structure": "a calculated one from the Alexandria database"}, "ground_state": {"method": "r²SCAN", "program": "our DFT code", "energy_above_hull_meV_per_atom": 63, "magnetic_order": "none"}, "notes_on_the_results": {"notes": ["Part of La 5d lies far down, among the s bands, which pull its lower mark down to −9.0 eV, so that isn't given as a value.", "Within 1.5 eV of the Fermi level the density of states, per eV and atom and averaged over about 0.1 eV, is highest (0.80) at −0.60 eV. Within 1.5 eV of the Fermi level it is lowest (0.35) at +0.70 eV."]}, "run_times": {"this_property": ["Our DFT code, r²SCAN single point with density of states (8 atoms, 320 k-points, 1,800-point k-mesh for the density of states): 27 s on 4 vCPUs (AMD EPYC)."]}}